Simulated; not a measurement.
{"formula": "Sc2RuGa2", "space_group": "C2/m", "property": "electric field gradients and quadrupole couplings", "method": {"name": "r²SCAN", "program": "dft", "known_error": "In our tests on 74 crystals, 83 quadrupole couplings of various elements lay typically 10% from the measured ones, and within 25% four times in five, though small ones can be far off."}, "notes": ["The gradients are for atoms at rest. Vzz is the tensor's principal value of largest size. A coupling is the size of eQVzz/h, for the isotope's tabulated quadrupole moment Q (Stone, IAEA, INDC(NDS)-0833, 2021). A site's number counts its element's sites in the structure's order."], "caution": "Some of these results are doubtful; see the notes after them.", "structure": {"cell": {"a": 10.69, "b": 3.422, "c": 10.737, "beta": 112.99}, "sites": [["Sc", "4i", 0.0037, 0, 0.1781], ["Sc", "4i", 0.1958, 0, 0.6247], ["Ru", "4i", 0.3007, 0, 0.1798], ["Ga", "4i", 0.3621, 0, 0.9583], ["Ga", "4i", 0.4669, 0, 0.6035]], "relaxed_in": "r²SCAN", "starting_structure": "a calculated one from the Alexandria database"}, "values": {"sites": {"Sc1": {"Vzz_1e21_V_per_m2": 3.29, "asymmetry": 0.47, "isotope": "45Sc", "quadrupole_coupling_size_MHz": 17.5, "highest_NQR_line_MHz": 3.67}, "Sc2": {"Vzz_1e21_V_per_m2": 1.29, "asymmetry": 0.46, "isotope": "45Sc", "quadrupole_coupling_size_MHz": 6.88, "highest_NQR_line_MHz": 1.44}, "Ru": {"Vzz_1e21_V_per_m2": -8.72, "asymmetry": 0.61, "isotope": "101Ru", "quadrupole_coupling_size_MHz": 97.0, "highest_NQR_line_MHz": 27.4}, "Ga1": {"Vzz_1e21_V_per_m2": 4.39, "asymmetry": 0.7, "Vzz_axis": "at 77° to its shortest bond (to Ru)", "isotope": "69Ga", "quadrupole_coupling_size_MHz": 18.2, "highest_NQR_line_MHz": 9.79}, "Ga2": {"Vzz_1e21_V_per_m2": 7.82, "asymmetry": 0.79, "Vzz_axis": "along b", "isotope": "69Ga", "quadrupole_coupling_size_MHz": 32.3, "highest_NQR_line_MHz": 17.8}}}, "ground_state": {"method": "r²SCAN", "program": "dft", "energy_above_hull_meV_per_atom": 84, "magnetic_order": "none"}, "notes_on_the_results": {"notes": ["By Löwdin's projections, Ga1's p orbital along the axis of Vzz holds 0.76 electrons, and the two across it 0.83 each on average; Ga2's p orbital along the axis of Vzz holds 0.77 electrons, and the two across it 0.92 each on average. These counts move charge from anions to cations, so they compare only between sites with like neighbours, and to about 0.03 electron. In our tests an imbalance of under 0.2 electron followed the gradient poorly.", "At Sc1, Sc2 and Ru, a coarser mesh of k-points may change the gradient by up to a quarter, or by 0.04 × 10²¹ V/m² where it is small."]}, "run_times": {"this_property": ["r²SCAN single point with electric field gradients, 2 runs (10 atoms): 32 s (1,080 k-points) and 54 s (2,304 k-points) on 16 vCPUs (Intel Xeon).", "r²SCAN single point (10 atoms, 480 k-points): 24 s on 16 vCPUs (Intel Xeon).", "Together these used 29 vCPU-minutes."]}}